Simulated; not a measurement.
{"formula": "YPd2Au4", "space_group": "I4/mmm", "property": "optical response and colour of a metal", "method": {"name": "r²SCAN", "program": "dft", "known_error": "In our tests on 21 metals, its reflectance near 633 nm missed the measured one by 4 percentage points in the median, but by 19 to 28 in copper, TiN and AuAl₂, and in an earlier test by 38 in VN."}, "notes": ["The spectrum is that of independent particles, without local fields or spin–orbit coupling. The free electrons' damping isn't calculated, but taken as 0.1 eV. The transitions between bands are smeared by 0.1 eV, and their lifetimes, which would smooth peaks and dips, are left out.", "A reflectance is a flat surface's at normal incidence, and the colour is that of its mirror reflection in daylight. They and ε are means over polarisations. The film is free-standing and has that mean ε, and the sunlight is AM1.5G. The sphere is far smaller than the wavelength, and a value for a range is a mean over photon energy.", "r²SCAN puts the filled d bands of Au too high, so any transitions from them begin too low, in a true metal by some tenths of an eV.", "The lowest plasmon is taken as the first energy at which ε₁ rises through zero with an ε₂ under 2, or under 5 if that zero is sharp."], "values": {"unscreened_plasma_energy_of_free_electrons_eV": 4.43, "least_unscreened_plasma_energy_over_polarisations_eV": 3.46, "polarisation_of_plasmon_and_onset": "across c", "lowest_plasmon_eV": null, "interband_onset_eV": null, "reflectance_percent": {"450 nm": 53, "550 nm": 52, "633 nm": 59, "650 nm": 61}, "permittivity_at_633_nm": {"ε1": -6.2, "ε2": 14}, "interband_ε2": {"0.5 eV": 50, "0.75 eV": 60, "1 eV": 55, "1.25 eV": 37, "1.5 eV": 25, "2 eV": 13, "3 eV": 9.2, "5 eV": 6.1}, "plasmonic_quality_−ε1/ε2_at_633_nm": 0.44, "colour_CIELAB": {"L*": 78, "a*": 2, "b*": 1, "C*": 2}, "sunlight_absorbed_by_an_opaque_piece_percent": 37, "daylight_through_a_10_nm_film_percent": 30, "width_of_hyperbolic_range_eV": 0.0, "absorption_of_a_small_sphere_in_water_um2_per_um3": {"400 to 700 nm": 21, "700 to 1350 nm": 4.3}, "mean_interband_ε2_from_800_to_2500_nm": 47}, "structure": {"cell": {"a": 6.937, "c": 5.357}, "sites": [["Y", "2a", 0, 0, 0], ["Pd", "4d", 0, 0.5, 0.25], ["Au", "8h", 0.3006, 0.3006, 0]], "relaxed_in": "r²SCAN", "starting_structure": "a calculated one from the Alexandria database"}, "ground_state": {"method": "r²SCAN", "program": "dft", "energy_above_hull_meV_per_atom": 38, "magnetic_order": "none"}, "notes_on_the_results": {"notes": ["The free electrons' plasma energy is 4.43 eV (4.8 across c and 3.5 along c). The plasmon is given for light polarised across c, where the crystal conducts best. That polarisation's ε₁ first rises through zero at 3.20 eV, but with an ε₂ of 8.5 that is too damped to count as a plasmon. That polarisation has no plasmon up to 24 eV.", "Up to 8 eV, the mean ε₂ of the transitions between bands has a local peak of 60 at 0.8 eV. For light polarised across c, the ε₂ of the transitions between bands is already over 1 at 0.3 eV, the lowest energy that is looked at, so no onset is given.", "At 633 nm, depending on the polarisation, it reflects 60% across c and 55% along c, a contrast of 6 points by the unrounded values.", "The absorption of a small sphere of it in water has no strong, clear peak between 0.5 and 5 eV, but rises to 72 μm² per μm³ by 5 eV. The sphere's plasmon needs ε₁ near −3.5 and a small ε₂.", "From 0.49 eV to 1.05 eV, ε₁ is negative for one polarisation and positive for another, and that is the widest of several such stretches. But to count as hyperbolic it has to be larger in size than ε₂ in both, and no such range is 0.05 eV wide. Within that stretch it comes nearest at 0.53 eV, where ε is −27 + 81i across c and 12 + 35i along c."]}, "run_times": {"this_property": ["r²SCAN single point with independent-particle optics (7 atoms, 8×8×8 k-mesh, 118 bands, k·p interpolation between the k-points): 69 s on 4 vCPUs (AMD EPYC)."]}}